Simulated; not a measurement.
{"formula": "C8H8O2", "space_group": "P2_1/c", "property": "point defect", "of": {"defect": "F on O's site", "site": ["O", "4e", 0.1147, 0.0512, 0.872]}, "method": {"name": "HSE06 supercell at one k-point, with the atoms held where r²SCAN+rVV10 left them after a search in PBEsol, and corrected for its size", "program": "VASP 6.6.1, with our DFT code for the band gap and the permittivities, and pydefect 0.10.1 for the correction"}, "notes": ["Charges from +1 to −1 were calculated, in a supercell of 144 atoms whose images lie 11.1 Å apart. There, at one mean-value k-point, away from Γ, VASP relaxed 13 defect structures with PBEsol, and then, with r²SCAN+rVV10, the best at each charge that the defect held. A relaxation stops, often at its first step in the second functional, once it is predicted to gain under 4 meV more in the first or 8 meV in the second, and that gain is counted. One that runs out of steps may have up to 50 meV left. The size correction (after Kumagai and Oba) uses a static permittivity of 2.7 to 4.7 by axis. Of two sites it is on the one that is lowest at a charge of +1, by 0.31 eV in PBEsol. Its other charges were started only there, and on another site its levels may differ.", "Only the nearest neighbours are listed, so longer bonds may be left out.", "The remaining notes are on the crystal's structure and ground state.", "In a crystal of molecules, the gap in r²SCAN+rVV10 was typically 35 to 45% narrower than by G₀W₀ in our tests."], "caution": "Some of these results are doubtful; see the notes after them.", "values": {"host_band_gap_eV": 3.69, "stable_charges": [1, -1], "transition_levels": [{"charges": "+1/-1", "above_valence_band_eV": 1.96, "below_conduction_band_eV": 1.73}]}, "structure": {"cell": {"a": 7.35, "b": 8.375, "c": 10.634, "beta": 93.59}, "sites": [["C", "4e", 0.1128, 0.1724, 0.3382], ["C", "4e", 0.1567, 0.0202, 0.3786], ["C", "4e", 0.1624, 0.1965, 0.9147], ["C", "4e", 0.2496, 0.5066, 0.996], ["C", "4e", 0.2574, 0.2208, 0.0315], ["C", "4e", 0.2855, 0.6715, 0.0369], ["C", "4e", 0.2988, 0.1256, 0.5715], ["C", "4e", 0.3763, 0.7026, 0.1647], ["H", "4e", 0.0399, 0.1925, 0.2479], ["H", "4e", 0.1162, 0.581, 0.8201], ["H", "4e", 0.1652, 0.5343, 0.4275], ["H", "4e", 0.2953, 0.1187, 0.0902], ["H", "4e", 0.2977, 0.6513, 0.2387], ["H", "4e", 0.3692, 0.1085, 0.6631], ["H", "4e", 0.3891, 0.6691, 0.6791], ["H", "4e", 0.5117, 0.6478, 0.1725], ["O", "4e", 0.1147, 0.0512, 0.872], ["O", "4e", 0.24, 0.7164, 0.4665]], "relaxed_in": "r²SCAN+rVV10", "starting_structure": "a measured one from the Crystallography Open Database"}, "ground_state": {"method": "r²SCAN+rVV10", "program": "our DFT code", "energy_above_hull_meV_per_atom": 169, "magnetic_order": "none"}, "notes_on_the_results": {"notes": ["VASP then ran HSE06 on three of the defect's structures and on the perfect cell, with the atoms held. Those are the states that were stable in r²SCAN or might become so, and the hybrid hasn't tested any other charge. The valence-band top is the perfect cell's highest level, moved by r²SCAN's step from its k-point to the true top, and the gap of 3.7 eV is HSE06's by our DFT code.", "As the Fermi level rises through the gap, the defect's charge goes from +1 to −1. (+1/−1) lies 1.96 eV above the valence-band top and 1.73 eV below the conduction-band bottom. It takes more than one electron at once (negative U), and there the charge 0 lies 0.18 eV higher.", "Counting from the valence-band top, the study from r²SCAN+rVV10's energies, in the same gap, has (+1/−1) at 1.84 eV.", "At a charge of +1, it has 1 C at 1.37 Å, where O had 1 H at 0.99 Å and 1 C at 1.34 Å (of which 1 H is now 1.94 Å away), and one H atom has moved 1.0 Å away from the defect's site. At a charge of −1, it has 1 H at 1.12 Å, where O had 1 H at 0.99 Å (of which 1 H is now 2.29 Å away), and lies 1.7 Å off the site, and 2 H atoms have moved 1.0 to 1.1 Å off their sites.", "At a charge of +1 and 0 at least one starting structure didn't settle, or rearranged the whole cell, and is left out.", "HSE06 often makes so wide a gap too narrow, by a few tenths of an eV or, in the widest, by over 2 eV, so levels may lie further from one edge or both than is given, and one just inside the true gap may be missed.", "The remaining notes are on the crystal's structure and ground state.", "Its volume ends 5% smaller than in the measured structure from which it began. The calculation leaves out thermal and zero-point expansion."], "on_the_method": {"known_error": "Twenty donors' levels were 0.13 eV from measured ones on average, but the eight deeper than 0.1 eV were 0.3 off and the worst 1.2."}}, "run_times": {"this_property": ["Our DFT code, r²SCAN single point, 2 runs (72 atoms): 7 s (18 k-points) and 13 s (60 k-points) on 16 vCPUs (AMD EPYC).", "Our DFT code, r²SCAN single point with band energies, 3 runs (72 atoms): from 7 s (36 k-points, bands at 4 k-points) to 21 s (18 k-points, bands at 68 k-points) on 16 vCPUs (AMD EPYC), summing to 36 s.", "Our DFT code, HSE06 single point (72 atoms, 18 k-points): 1.9 min on 32 vCPUs (AMD EPYC).", "Our DFT code, r²SCAN DFPT Γ-point phonons, permittivity and Born charges with their ground state (72 atoms, 24 k-points, further k-points of its own for the field's response): 3.5 min on 16 vCPUs (AMD EPYC).", "pydefect, finite-size charge corrections, 14 runs: 2 to 3 s each on 4 vCPUs, summing to 38 s.", "Its runs, timed or not, include those on the perfect crystal, and the semilocal search for the defect's structures."]}}